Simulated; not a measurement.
{"formula": "SrCo2Cl6", "space_group": "C2/c", "property": "magnetic ordering temperature, exchange couplings and magnons", "method": {"name": "r²SCAN+U+rVV10 (U = 2.3 eV on Co) fit to collinear orders' energies, with a classical Monte Carlo", "program": "The DFT code and UppASD 6.0.2", "known_error": "On oxides and fluorides with a U it was mostly too low, and came within a quarter of the measured ordering temperature for 7 of 9 in our first test but only 1 of 11 in a second, where it gave 0.1 to 2 times the measured one, and it was far too high for a ferromagnetic iodide."}, "notes": ["The couplings are from the energies of collinear orders, with the relaxed crystal held. 17 runs were made, in cells of up to 36 atoms. The k-meshes have 12 to 24 points.", "The Curie–Weiss temperature is much rougher than an ordering temperature, and can have the wrong sign where couplings compete.", "A coupling's neighbours are the number of such pairs that an atom of its first site has, on average.", "With the same couplings, quantum spins S would have mean-field and Curie–Weiss temperatures (S + 1)/S times as large as these classical ones.", "With a U the couplings and magnons may still be too strong. Classical spins order too low, which can hide that in the temperature.", "The remaining notes are on the crystal's structure and ground state.", "In our tests on five chlorides and bromides, the gap in r²SCAN with a U was up to 1.5 eV too narrow.", "r²SCAN+U+rVV10 can choose the wrong magnetic order, or give one to a crystal that really has none."], "caution": "Some of these results are doubtful; see the notes after them.", "values": {"neel_temperature_K": null, "mean_field_temperature_K": 34, "curie_weiss_temperature_K": -34, "model_keeps_the_order": true, "magnon_bandwidth_meV": 5.8, "fastest_magnon_speed_km_per_s": 2.9, "mean_spins_with_what_they_induce_μB": {"Co": 3.0}, "chief_couplings": [{"pair": "Co–Co", "distance_Å": 3.72, "neighbours": 2, "spins": "opposed", "J_meV": -4.08}, {"pair": "Co–Co", "distance_Å": 5.24, "neighbours": 1, "spins": "opposed", "J_meV": -0.55}]}, "structure": {"cell": {"a": 13.269, "b": 10.836, "c": 6.855, "beta": 109.97}, "sites": [["Sr", "4e", 0, 0.1608, 0.25], ["Co", "8f", 0.196, 0.4332, 0.2171], ["Cl", "8f", 0.1229, 0.0538, 0.6539], ["Cl", "8f", 0.1397, 0.3971, 0.4989], ["Cl", "8f", 0.1207, 0.2726, 0.0183]], "relaxed_in": "r²SCAN+U+rVV10 (U = 2.3 eV on Co)", "starting_structure": "a calculated one from the Alexandria database"}, "ground_state": {"method": "r²SCAN+U+rVV10", "program": "dft", "energy_above_hull_meV_per_atom": 89, "magnetic_order": "antiferromagnetic"}, "notes_on_the_results": {"notes": ["They are fitted to E = −Σ J e·e over pairs of unit vectors, so a positive J favours parallel spins. There are 7 couplings, out to 6.7 Å, which take in those of longer bonds. Of the couplings, 5 are too small to tell from none, and taken as none. The fit misses the energies by 0.30 meV per spin, where those energies span 9.1 meV per spin. So large a misfit could hide weak couplings that matter, so the results are rough.", "All of one atom's couplings add up to: Co +8.70 meV. In such a sum each counts as positive where it favours this order. In the model, parallel spins lie 8.7 meV per spin above this order, with the structure held.", "In the model this order is stable against every small turn, so no spiral, canting or other order lies lower.", "In a classical Monte Carlo (UppASD) it orders at 1.6 K, against 34 K in mean field. Its couplings of over a twentieth of the strongest join the spins only into chains. The Monte Carlo's figure then rests on what little holds the order together, and on the shape of the sample that was simulated, so it isn't given as a value. Whether and where the real crystal orders would also depend on quantum fluctuations and on the anisotropy, which is left out.", "The magnons are from linear spin-wave theory without anisotropy. The long waves' speed in the slowest direction couldn't be settled.", "The remaining notes are on the crystal's structure and ground state.", "The crystal's relaxation moved far from the starting structure."]}, "run_times": {"this_property": ["r²SCAN+U+rVV10 single point, 17 runs (spin-polarised): from 11 s (18 atoms, 24 k-points) to 63 s (36 atoms, 15 k-points) on 16 vCPUs (Intel Xeon), summing to 8.1 min.", "UppASD, classical Heisenberg Monte Carlo temperature scan with the model's ground state and spin waves (4 spins and 6 couplings per cell, supercells of some thousands of spins): 27 s on 16 vCPUs (AMD EPYC).", "Together these used 2.3 vCPU-hours."]}}